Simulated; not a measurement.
{"material": "amorphous Ti₀.₇Nb₀.₃O₂.₁₅ on GaN", "family": "amorphous insulators on GaN and silicon carbide", "design": {"channel": "GaN", "host": "Ti", "guest": "Nb", "share": 0.3, "nitrogen": 0}, "what": "band alignment of amorphous Ti₀.₇Nb₀.₃O₂.₁₅ on GaN(0001)", "method": "The line-up is the mean of 10 stacks in r²SCAN, and the insulator's edges are the median of 6 vibrating cells in dielectric-dependent PBE0. All were quenched with the learned potential PET-MAD. The channel's edges are HSE06's, with spin–orbit coupling. The code is our DFT code, but for the channel's lattice and spin–orbit shift and the permittivity, which are VASP's. The interfaces are abrupt, with no interlayer. A stack has a gap if r²SCAN gives it over 0.3 eV at its one k-point. The others are averaged in, and the barriers are unsound if they are the majority. The optical permittivity is from r²SCAN in VASP.", "check_against_measurements": {"summary": "Barriers for holes were compared with 18 photoemission values from three groups, mostly of simple oxides on GaN. A change of insulator within one group's values was 0.63 eV off, against 1.03 eV for predicting no change, but among the metal oxides alone it was hardly better than predicting no change. Barriers for electrons failed the same check (1.6 eV off, no better than no change), and oxynitrides, the interface's own dipole and the other properties are unchecked.", "properties": {"barrier for holes": {"bar": "missed, with an error in a change of 0.63 eV, where 0.5 was allowed and predicting no change gives 1.03", "least_change_taken_as_resolved": "0.65 eV"}}, "failed": {"barrier for electrons": "an error in a change of 1.63 eV, against a bar of 0.50 and 1.60 for predicting no change"}}, "known_limit": "Against 12 measured cases on GaN and SiC, ten of this method's conduction edges were within about 0.8 eV, as often high as low. MgO's was about 3 eV too low, and that of an oxide of Al and Ti 1.5 eV too high. So a change in the barrier for electrons between insulators was no better than predicting none.", "caveats": ["By our own rule, a cell is partly crystallised if its cations' strongest Bragg peak is over half a perfect crystal's. Glassy ones have 0.15 to 0.4 of it, and some lie between.", "The hybrid's gaps of these glasses can miss those of real films by about 2 eV either way. Silica's is 9.9 eV against a measured 8.9 (Afanas'ev and Stesmans, 2000), and MgO's barriers on GaN are 2.3 eV for holes and 0.1 for electrons, against a measured 1.2 and 2.8 (Supardan and colleagues, 2019)."], "against_photoemission": "This very pair wasn't compared. In the check's TiO₂ on GaN, the insulator's conduction edge over the channel's valence edge is 0.53 eV above one group's measured value, and the barrier for holes is 0.34 eV above one group's measured value. This design may miss by another amount.", "percent_of_stacks_with_a_gap": 100.0, "channel_gap_ev": 3.154, "values": {"electron_barrier_ev": 0.752, "hole_barrier_ev": 1.139, "insulator_gap_ev": 5.046, "density_g_cm3": 3.27, "optical_permittivity": 4.097}, "standard_errors_of_sampling": {"electron_barrier_ev": 0.089, "hole_barrier_ev": 0.096, "insulator_gap_ev": 0.159, "density_g_cm3": 0.086, "optical_permittivity": 0.147}, "partly_crystallised_but_counted_with_the_rest": {"stacks": "0 of 10", "cells_of_the_glass": "0 of 6"}, "definitions": "The barrier for holes is the channel's valence edge less the insulator's, and that for electrons is the insulator's conduction edge less the channel's. By our own rule, the glass's valence edge passes over one filled level for every 20 anions, which in oxides usually puts it 0.2 to 0.7 eV under the highest, and with nitrogen can put it further. Its conduction edge passes over up to as many empty levels that are spread over fewer than ten atoms.", "run_times": ["r²SCAN and HSE06 on the channel's crystal in our DFT code (4 atoms): 11 s on 16 vCPUs (Intel Xeon).", "melt, quench and vibrations of the glass with PET-MAD, 6 runs (104 atoms): 1,478 to 1,916 s each on 4 vCPUs (AMD EPYC).", "r²SCAN relaxation of the glass in our DFT code, 6 runs (104 atoms): 357 to 1,342 s each on 16 vCPUs (AMD EPYC, Intel Xeon).", "levels of the glass in our DFT code, once with HSE06 and twice with dielectric-dependent PBE0, 6 runs (104 atoms): 288 to 648 s each on 16 vCPUs (AMD EPYC).", "melt and quench of the insulator on the channel with PET-MAD, 10 runs (284 atoms): 858 to 3,397 s each on 16 vCPUs (AMD EPYC, Intel Xeon).", "r²SCAN relaxation of the stack in our DFT code, 10 runs (374 atoms): 404 to 1,042 s each on 16 vCPUs (AMD EPYC, Intel Xeon)."]}